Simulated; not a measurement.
{"material": "amorphous SiO₂/largely crystalline HfO₂ with an oxide layer of 75% Lu and 25% Ba", "family": "dipole layers between amorphous silica and largely crystalline hafnia", "design": {"dopant": "Lu", "codopant": "Ba", "share": 25}, "added_cations_1e14_per_cm2": {"Ba": 1.81, "Lu": 5.44}, "method": "Learned potentials made this structure. NEP89 quenched the two films, and PET-MAD relaxed them, and then, with every mass set to 25 u, melted the middle of the stack at 5000 K, held it at 3200 K for 4.5 ps, cooled it to 1400 K in 9 ps and then to 100 K, and relaxed it. r²SCAN at 500 eV (PAW, Γ point, dipole correction) then relaxed it for up to 12 steps, towards 0.12 eV/Å. Atoms tagged 0 stayed where the potentials put them, and those tagged 2 moved as one body. The undoped stacks' and crystalline oxides' values were calculated beforehand in the DFT code, with the same PAW files. A threshold shift is the vacuum step of a blank, which is the same stack with a layer of HfO₂, less this stack's.", "check_against_measurements": "This method missed its check: for six elements, differences between mean shifts were 0.32 V off, where 0.25 was allowed and predicting no change gives 0.44. That supports a large change's direction, and not its size. The other quantities are unchecked. No measured shift was compared for Ba. No measured shift was compared for Lu.", "limits": "There is no silicon channel, gate metal or fixed charge, and the layer was put at the interface by hand. The potentials have no explicit long-range electrostatics. PET-MAD's energies favour large dipoles more than r²SCAN's do, so it probably exaggerates differences between layers. The slab's free faces can set its gap. The melt's height is fixed by an assumed volume for each oxide, which the added thickness mostly repeats.", "note": "This is one small glass. Its step scatters from glass to glass by 0.6 to 1.2 V, depending on the layer, so only the mean of many is a prediction. A state's shares are as the DFT code divides it among the atoms, and another division would give other shares.", "zero_of_the_shifts": "The blank only adds HfO₂ to HfO₂, which should shift nothing, yet its vacuum step lies 0.26 ± 0.05 V from that of the stack with no layer, for an unknown cause. So the zero of these shifts is unsure by about that much, and those from the blank were mostly more negative than the measured ones.", "threshold_shift_of_all_cells_V": {"mean": -0.548, "standard_error": 0.073, "cells": 128, "mean_from_the_stack_with_no_layer": -0.284}, "r2SCAN": {"vacuum_step_hafnia_less_silica_eV": -0.928, "slab_gap_eV": 4.031, "highest_filled_state_shares": {"O": 0.95, "Si": 0.0, "Hf": 0.05, "Lu": 0.0, "Ba": 0.0}, "lowest_empty_state_shares": {"O": 0.56, "Si": 0.01, "Hf": 0.4, "Lu": 0.03, "Ba": 0.01}, "threshold_shift_V": -0.301, "largest_force_left_eV_per_angstrom": 0.07, "dopants": {"Ba": {"effective_coordination_number": 6.36, "oxygen_bond_angstrom": 2.758, "share_of_its_oxygens_on_Si": 0.21, "share_of_its_oxygens_on_Hf": 0.71}, "Lu": {"effective_coordination_number": 4.76, "oxygen_bond_angstrom": 2.187, "share_of_its_oxygens_on_Si": 0.4, "share_of_its_oxygens_on_Hf": 0.64}}, "Si_O_Si_bridges": 43, "oxygens_on_one_Si": 11, "O_O_bonds": 0}, "structure_from_the_learned_potentials": {"cell_angstrom": [10.5, 10.5, 29.0], "elements": "O Si O O Si Si O O O O O Si O Si O Si O O Si O O O O Si Si O Si O Si O Si O O O Si Si O O Si O O O Si O Si O Si Si Si O O O Si Si O O O Si O O O O O O O Si O O O O O O O O O Hf Hf O O O O O O O O Hf O O O O O O O Hf O O O O O O Hf Hf O O O O Hf O Hf Hf O O O Hf Hf O O O O Hf O O O Hf O Hf O O O Hf Hf Hf O Hf O Hf O Hf Hf Hf Hf O O Hf Lu O Lu O O Lu O O O O Ba Lu O O Lu O Ba O Lu", "tags": "1000001100100110001011011011110010101011100100010011000011100010000010102122111222221221122212122111122111111221111212211121222222222211112211111111111111111111111", "positions_angstrom": [[8.423, 9.312, 9.669], [5.124, 1.172, 6.244], [5.323, 3.706, 8.582], [8.865, 1.651, 5.947], [7.66, 2.62, 6.466], [10.136, 1.412, 6.917], [6.128, 1.736, 12.878], [2.881, 0.261, 10.661], [8.237, 4.099, 6.214], [4.528, 6.225, 8.588], [10.483, 7.927, 12.464], [8.641, 9.618, 8.074], [7.549, 8.554, 5.223], [2.209, 10.346, 12.103], [3.099, 0.547, 13.218], [0.167, 6.698, 8.608], [8.772, 8.165, 7.372], [3.753, 8.69, 9.049], [2.585, 9.768, 9.392], [9.89, 0.076, 7.796], [0.607, 0.25, 12.308], [2.297, 8.721, 12.357], [0.75, 8.021, 7.812], [1.112, 7.788, 11.305], [10.128, 1.495, 11.978], [2.434, 0.303, 8.108], [7.307, 8.636, 10.678], [10.228, 1.733, 10.395], [2.06, 4.779, 10.934], [3.339, 4.394, 10.014], [5.025, 7.752, 8.633], [9.002, 6.321, 5.404], [6.354, 1.742, 10.282], [10.246, 2.674, 7.946], [7.914, 9.696, 15.503], [6.013, 2.256, 8.779], [8.456, 1.41, 12.265], [3.163, 4.462, 7.185], [10.087, 3.137, 9.551], [2.017, 6.391, 11.189], [6.739, 9.939, 11.505], [3.552, 1.296, 5.864], [1.809, 5.321, 6.883], [0.027, 2.65, 13.052], [9.44, 5.14, 6.432], [1.423, 5.681, 8.436], [2.34, 0.419, 6.498], [0.768, 4.111, 13.346], [8.935, 7.883, 5.764], [7.305, 10.165, 7.35], [1.365, 8.891, 10.061], [10.338, 5.218, 12.721], [4.047, 4.688, 8.577], [1.264, 8.144, 6.263], [5.156, 1.198, 7.882], [0.493, 4.634, 6.162], [6.164, 7.983, 9.737], [6.902, 1.039, 11.636], [8.79, 3.954, 10.013], [9.471, 5.82, 7.91], [0.996, 1.225, 6.092], [10.416, 8.448, 5.359], [3.179, 9.341, 18.532], [2.024, 6.709, 6.016], [6.22, 2.295, 5.754], [6.49, 9.203, 6.301], [7.465, 2.416, 8.07], [5.609, 8.139, 7.157], [10.283, 6.951, 10.143], [2.268, 9.375, 5.976], [0.802, 4.032, 10.22], [5.518, 10.246, 5.567], [4.409, 5.003, 23.727], [5.438, 1.568, 20.189], [6.894, 10.251, 21.96], [8.368, 3.252, 23.347], [9.826, 6.922, 19.549], [2.332, 3.41, 18.907], [0.536, 10.26, 17.732], [1.644, 3.248, 21.961], [4.411, 8.5, 23.724], [6.891, 3.253, 21.964], [9.616, 3.26, 21.759], [4.412, 1.502, 23.724], [2.06, 9.072, 15.563], [5.779, 5.003, 22.254], [4.369, 10.254, 21.767], [6.076, 10.248, 18.15], [8.674, 8.906, 19.292], [1.644, 6.748, 21.963], [1.969, 1.496, 23.774], [9.664, 1.504, 23.713], [7.865, 6.476, 19.364], [0.53, 4.999, 22.246], [10.203, 6.397, 17.682], [7.223, 8.503, 23.775], [1.968, 4.996, 23.776], [0.81, 1.393, 20.2], [0.566, 8.462, 20.081], [0.128, 3.711, 17.424], [0.322, 3.173, 19.384], [0.533, 8.498, 22.244], [4.365, 6.754, 21.769], [3.304, 5.243, 17.111], [5.584, 8.561, 20.061], [5.598, 3.355, 17.874], [4.595, 10.276, 19.58], [4.43, 0.59, 15.716], [9.547, 5.171, 16.222], [0.534, 1.498, 22.243], [7.224, 1.501, 23.774], [7.697, 8.609, 16.684], [7.643, 5.012, 16.772], [6.94, 8.338, 18.482], [5.738, 1.418, 16.947], [1.969, 8.5, 23.775], [1.616, 1.717, 16.332], [6.893, 6.751, 21.965], [1.646, 10.249, 21.958], [7.635, 2.968, 13.972], [5.552, 6.431, 14.598], [3.938, 1.331, 18.19], [9.662, 5.004, 23.72], [6.663, 5.174, 18.53], [9.664, 8.5, 23.715], [8.37, 6.75, 23.348], [4.364, 3.257, 21.769], [9.616, 6.753, 21.759], [7.222, 5.001, 23.777], [3.114, 3.248, 23.353], [8.37, 10.25, 23.345], [5.781, 1.501, 22.253], [9.619, 10.252, 21.759], [3.116, 10.248, 23.35], [6.068, 2.932, 15.23], [4.282, 3.069, 19.518], [7.474, 0.716, 16.011], [2.111, 3.743, 16.581], [3.116, 6.748, 23.353], [5.782, 8.502, 22.252], [10.118, 10.338, 19.483], [5.315, 4.795, 20.02], [0.268, 5.1, 20.086], [2.41, 10.428, 16.967], [5.056, 4.899, 15.903], [5.69, 6.682, 17.845], [0.251, 8.406, 14.492], [7.13, 9.057, 14.245], [7.646, 4.72, 13.154], [9.891, 1.484, 16.539], [0.908, 4.426, 14.97], [2.176, 4.087, 12.456], [7.687, 7.426, 11.702], [9.513, 9.999, 15.198], [3.217, 6.81, 19.282], [4.299, 1.975, 14.067], [9.378, 1.676, 18.63], [9.008, 3.126, 15.358], [8.941, 5.593, 11.306], [3.52, 3.545, 15.161], [4.315, 8.675, 14.212], [9.38, 6.762, 14.984], [7.459, 6.919, 13.909]]}, "structure_after_r2SCAN": {"cell_angstrom": [10.5, 10.5, 29.0], "elements": "O Si O O Si Si O O O O O Si O Si O Si O O Si O O O O Si Si O Si O Si O Si O O O Si Si O O Si O O O Si O Si O Si Si Si O O O Si Si O O O Si O O O O O O O Si O O O O O O O O O Hf Hf O O O O O O O O Hf O O O O O O O Hf O O O O O O Hf Hf O O O O Hf O Hf Hf O O O Hf Hf O O O O Hf O O O Hf O Hf O O O Hf Hf Hf O Hf O Hf O Hf Hf Hf Hf O O Hf Lu O Lu O O Lu O O O O Ba Lu O O Lu O Ba O Lu", "tags": "1000001100100110001011011011110010101011100100010011000011100010000010102122111222221221122212122111122111111221111212211121222222222211112211111111111111111111111", "positions_angstrom": [[8.426, 9.334, 9.667], [5.124, 1.172, 6.244], [5.323, 3.706, 8.582], [8.865, 1.651, 5.947], [7.66, 2.62, 6.466], [10.136, 1.412, 6.917], [6.043, 1.746, 12.814], [2.824, 0.249, 10.641], [8.237, 4.099, 6.214], [4.528, 6.225, 8.588], [10.424, 7.851, 12.379], [8.641, 9.618, 8.074], [7.549, 8.554, 5.223], [2.094, 10.334, 12.051], [2.921, 0.623, 13.15], [0.167, 6.698, 8.608], [8.772, 8.165, 7.372], [3.753, 8.69, 9.049], [2.568, 9.75, 9.373], [9.89, 0.076, 7.796], [0.472, 0.142, 12.238], [2.21, 8.716, 12.344], [0.75, 8.021, 7.812], [1.062, 7.74, 11.243], [10.073, 1.458, 11.955], [2.434, 0.303, 8.108], [7.29, 8.671, 10.649], [10.16, 1.712, 10.378], [2.058, 4.75, 10.891], [3.374, 4.389, 10.019], [5.025, 7.752, 8.633], [9.002, 6.321, 5.404], [6.353, 1.78, 10.274], [10.246, 2.674, 7.946], [7.923, 9.853, 15.222], [6.013, 2.256, 8.779], [8.403, 1.437, 12.253], [3.163, 4.462, 7.185], [10.097, 3.121, 9.541], [2.0, 6.362, 11.136], [6.652, 9.967, 11.42], [3.552, 1.296, 5.864], [1.809, 5.321, 6.883], [0.119, 2.551, 13.022], [9.44, 5.14, 6.432], [1.423, 5.681, 8.436], [2.34, 0.419, 6.498], [0.772, 4.059, 13.243], [8.935, 7.883, 5.764], [7.305, 10.165, 7.35], [1.353, 8.864, 10.028], [10.333, 5.083, 12.516], [4.047, 4.688, 8.577], [1.264, 8.144, 6.263], [5.156, 1.198, 7.882], [0.493, 4.634, 6.162], [6.169, 7.98, 9.718], [6.862, 1.047, 11.619], [8.815, 3.968, 9.978], [9.471, 5.82, 7.91], [0.996, 1.225, 6.092], [10.416, 8.448, 5.359], [3.212, 9.472, 18.27], [2.024, 6.709, 6.016], [6.22, 2.295, 5.754], [6.49, 9.203, 6.301], [7.465, 2.416, 8.07], [5.609, 8.139, 7.157], [10.265, 6.946, 10.124], [2.268, 9.375, 5.976], [0.878, 3.932, 10.138], [5.518, 10.246, 5.567], [4.452, 5.1, 23.422], [5.488, 1.682, 19.888], [6.936, 10.349, 21.655], [8.411, 3.349, 23.042], [9.852, 7.03, 19.26], [2.336, 3.496, 18.666], [0.559, 10.364, 17.453], [1.686, 3.346, 21.656], [4.454, 8.598, 23.419], [6.933, 3.35, 21.659], [9.658, 3.358, 21.454], [4.454, 1.599, 23.419], [2.121, 9.166, 15.374], [5.821, 5.1, 21.949], [4.411, 10.351, 21.462], [6.091, 10.346, 17.838], [8.703, 8.985, 18.978], [1.686, 6.846, 21.658], [2.012, 1.594, 23.469], [9.706, 1.601, 23.408], [7.896, 6.572, 19.056], [0.573, 5.096, 21.941], [10.249, 6.466, 17.419], [7.266, 8.6, 23.47], [2.011, 5.094, 23.471], [0.844, 1.469, 19.906], [0.605, 8.555, 19.783], [0.088, 3.782, 17.22], [0.328, 3.264, 19.157], [0.576, 8.595, 21.939], [4.408, 6.851, 21.464], [3.272, 5.387, 16.94], [5.629, 8.673, 19.766], [5.628, 3.478, 17.63], [4.644, 10.387, 19.288], [4.388, 0.716, 15.477], [9.549, 5.257, 15.979], [0.576, 1.595, 21.938], [7.267, 1.598, 23.469], [7.685, 8.723, 16.366], [7.602, 5.173, 16.432], [6.957, 8.44, 18.181], [5.72, 1.552, 16.677], [2.012, 8.597, 23.47], [1.628, 1.845, 16.092], [6.935, 6.849, 21.66], [1.689, 10.346, 21.653], [7.549, 3.041, 13.862], [5.496, 6.604, 14.415], [3.955, 1.464, 17.933], [9.704, 5.101, 23.415], [6.676, 5.296, 18.245], [9.706, 8.597, 23.41], [8.412, 6.847, 23.043], [4.406, 3.354, 21.464], [9.659, 6.85, 21.454], [7.264, 5.099, 23.472], [3.157, 3.345, 23.048], [8.412, 10.347, 23.04], [5.823, 1.598, 21.948], [9.662, 10.35, 21.454], [3.158, 10.345, 23.046], [5.966, 3.067, 15.049], [4.319, 3.189, 19.254], [7.448, 0.87, 15.691], [2.096, 3.861, 16.437], [3.158, 6.845, 23.048], [5.824, 8.599, 21.947], [10.133, 10.43, 19.194], [5.355, 4.919, 19.749], [0.298, 5.202, 19.807], [2.445, 10.558, 16.718], [5.009, 5.072, 15.705], [5.691, 6.792, 17.557], [0.304, 8.521, 14.321], [7.156, 9.206, 13.966], [7.588, 4.799, 13.033], [9.93, 1.585, 16.3], [0.879, 4.51, 14.822], [2.208, 4.04, 12.402], [7.673, 7.489, 11.677], [9.528, 10.14, 14.976], [3.21, 6.951, 19.028], [4.14, 2.127, 13.847], [9.366, 1.732, 18.385], [8.985, 3.22, 15.15], [8.842, 5.607, 11.27], [3.471, 3.702, 15.0], [4.368, 8.849, 13.997], [9.428, 6.854, 14.786], [7.453, 7.037, 13.861]]}, "run_times": ["melt and quench of 2 cells with the learned potential PET-MAD, 64 runs (163 atoms): 1,997 to 6,034 s each on 4 vCPUs (AMD EPYC, Intel Xeon).", "r²SCAN relaxation, 128 runs (163 atoms): 150 to 2,032 s each on 16 vCPUs (AMD EPYC, Intel Xeon).", "HSE06 single point, 4 runs (163 atoms): 460 to 1,134 s each on 16 vCPUs (AMD EPYC, Intel Xeon)."]}